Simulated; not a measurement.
{"step": "Al(C2H5)2(acac)* → Al(C2H5)(acac)* + C2H5*", "abbreviations": {"acac": "acetylacetonate, C5H7O2"}, "face": "Ni₂Al₃(10-11)", "about": "Part of a network of reactions for the thermal atomic layer deposition of Ni2Al3 on itself. The slab was cut from the crystal at rev-vdW-DF2's lattice (a = 4.023, c = 4.895 Å), and is 8.5 Å thick, with its lowest 56% of atoms held and Al outermost. In rev-vdW-DF2 it had the lowest surface energy of 27 endings of 9 low-index faces that aren't polar, each in its smallest cell, at chemical potentials midway between those of the film's equilibria with its two neighbouring solids. In rev-vdW-DF2's tests of this slab with Cl, CO and an adatom, a finer k-mesh than the energies' moved an energy of adsorption by up to 0.01 eV (0.9%), a wider cell (where the site was the same) by 0.01 eV (0.9%), and more held layers by 0.04 eV (2.9%), where the percentages are of those energies' mean size.", "method": "Plane-wave PAW DFT in our DFT code. rev-vdW-DF2 made the structures and vibrations, from starts that learned potentials proposed, and r²SCAN+rVV10, optB88-vdW and RPBE are single points on those structures. optB88-vdW is close kin to rev-vdW-DF2, so their agreement shows little, and RPBE has no dispersion, so it binds large fragments too weakly. A star marks what is adsorbed. Each fragment is alone in its cell on a clean face, where a film that grows is crowded and rough. Energies are electronic, with no zero-point energy unless they say so. The slab is Al96Ni48, with its lowest 80 atoms held, in a cell of 1.93 nm² by 27.5 Å, with a dipole correction. Its k-mesh is 2×2 shifted for structures and 3×3 for energies, which are extrapolated from a Gaussian smearing of 0.2 eV. Each energy had a search for lower electronic states. rev-vdW-DF2's also tested for a magnet, and the other methods have spin only where it found one. Wavenumbers are with the slab held still, so by the reduced mass the stretch of a bond to one of its atoms is too low, by up to about half where that atom is much the lighter. Reactants and products are each at their lowest found, and apart, from runs that aren't among those timed here. Free molecules and solids were relaxed in rev-vdW-DF2 too, in cells and meshes of their own, and each method has one cutoff for them and the slab. Atoms count as bonded within 1.22 times the sum of their covalent radii plus 0.1 Å, and hollows of different stacking aren't told apart.", "search": "The learned potential PET-MAD began 18 scans and 40 guesses with the bonds half made, and refined the lowest, which it also tried at 24 other places. Another learned potential climbed from 32 copies of the lowest tops. DFT tried 2 of the lowest paths, and a lower one may exist. Moves between sites and conformers are taken to be faster than the step. One calculator jumped between all these structures, which is the likely cause of any warning on its trajectory's energy.", "known_errors": ["Against 15 barriers of small molecules on Ru, Rh, Ir and NiAl, derived from measurements (three are those of functionals that match molecular beams, one of them RPBE), the mean absolute error was 0.41 eV (46% of the mean size) in rev-vdW-DF2, 0.50 (55%) in r²SCAN+rVV10, 0.35 (39%) in optB88-vdW and 0.16 (18%) in RPBE. On average rev-vdW-DF2 put the 7 from the gas 0.56 eV (77%) too low, the 5 splittings on the surface 0.29 eV (31%) too low and the 3 recombinations 0.28 eV (22%) too high. In rev-vdW-DF2, 29 differences between them of over 0.2 eV (0.87 on average) were 58% off, and 86% had the right sign. So rev-vdW-DF2 missed our pass mark (0.2 eV and 25%, with differences under 50% off and 85% right in sign). RPBE met it. Trends between faces are barely tested. No measured case had a halogen, a precursor or a large ligand, or was on Mo or a silicide.", "In all 26 whole reactions that were checked against tabulated enthalpies (of metal halides, carbonyls and RuO₄), all four methods put the way from the gaseous precursor to the film too far uphill, by a mean 1.6 to 1.9 eV a molecule (47% to 57% of the mean size). Their spread doesn't show this error, and how it's shared among the steps is unknown.", "A random 162 steps were searched again on PET-MAD alone, about three times as hard and from another seed. In rev-vdW-DF2 its top was over 0.1 eV lower (about 14% of a typical barrier) in 24, and that much higher in 11. Only 10 of the lower ones were converged saddles that lead to the products, and those were at most 0.5 eV lower.", "As a test of the program alone, VASP made r²SCAN+rVV10 single points on the same structures for 1099 steps of smaller fragments without spin. Its barriers differed from our DFT code's by a mean 0.004 eV (0.6% of their mean size), and by at most 0.03."], "outcome": "The top is a saddle that was converged on DFT's forces, with a negative curvature along its mode. DFT relaxations from its two sides gave the structures before and after it. Those could stop at 0.05 eV/Å, so either may be a shelf and no true minimum.", "top_above_the_reactants_eV": {"rev-vdW-DF2": 0.29, "r²SCAN+rVV10": 0.22, "optB88-vdW": 0.34, "RPBE": 0.42, "range": "0.20 eV, 63% of their mean size (0.12 eV without RPBE)"}, "top_above_the_free_molecule_eV": {"rev-vdW-DF2": -2.48, "r²SCAN+rVV10": -2.75, "optB88-vdW": -2.58, "RPBE": -0.39, "range": "2.36 eV, 115% of their mean size (0.27 eV without RPBE)", "signs": "agree"}, "reaction_energy_eV": {"rev-vdW-DF2": -0.44, "r²SCAN+rVV10": -0.41, "optB88-vdW": -0.45, "RPBE": -0.61, "range": "0.20 eV, 42% of their mean size (0.04 eV without RPBE)", "signs": "agree"}, "rates": {"about": "By transition-state theory, at kT/h over the highest in free energy of the top and the two sides, with no tunnelling, diffusion or count of equivalent paths. Where two fragments meet, a constant is per site, and is to be multiplied by both coverages. The adsorbate's atoms vibrate harmonically on a rigid slab, with imaginary modes and those under 50 cm⁻¹ raised to that, which understates the entropy of what is loosely bound.", "°C": [200, 300, 400], "forward": {"rev-vdW-DF2_zero_point_change_to_the_top_eV": 0.01, "rev-vdW-DF2_prefactor_over_the_top_at_300_°C_per_s": "5.3e+11", "log10_rate_constant_per_s": {"rev-vdW-DF2": [8.6, 9.1, 9.5], "r²SCAN+rVV10": [9.3, 9.7, 10.0], "optB88-vdW": [8.1, 8.7, 9.1], "RPBE": [7.2, 8.0, 8.6], "range": [2.1, 1.7, 1.4], "range_without_RPBE": [1.2, 1.0, 0.9]}}, "backward": {"rev-vdW-DF2_zero_point_change_to_the_top_eV": 0.01, "rev-vdW-DF2_prefactor_over_the_top_at_300_°C_per_s": "3.3e+11", "log10_rate_constant_per_s": {"rev-vdW-DF2": [3.6, 5.0, 6.0], "r²SCAN+rVV10": [4.7, 5.9, 6.7], "optB88-vdW": [3.1, 4.5, 5.5], "RPBE": [0.6, 2.5, 3.8], "range": [4.1, 3.4, 2.9], "range_without_RPBE": [1.6, 1.4, 1.2]}}, "from_the_gas": {"about": "Of an ideal gas that is trapped at every collision, and then either leaves or takes this step, on 15 sites a nm².", "collisions_per_site_and_s_at_10_Pa": [5900.0, 5400.0, 5000.0], "log10_chance_per_collision": {"rev-vdW-DF2": [0.0, 0.0, 0.0], "r²SCAN+rVV10": [0.0, 0.0, 0.0], "optB88-vdW": [0.0, 0.0, 0.0], "RPBE": [-4.6, -5.3, -5.8], "range": [4.6, 5.3, 5.8], "range_without_RPBE": [0.0, 0.0, 0.0]}}}, "in_rev-vdW-DF2": {"apart": {"Al(C2H5)2(acac)*": "C to 1 Al (×2); O to 1 Al (×2)", "Al(C2H5)(acac)*": "Al to 2 Al; C to 1 Al; O to 1 Al (×2)", "C2H5*": "C to 1 Al"}, "along_the_path": {"before": {"eV_against_the_top_on_the_structures_mesh": -0.14, "parting_Al1–C9_Å": 1.99, "bonded": "O to 1 Al (×2); C to 1 Al"}, "top": {"eV_against_the_top_on_the_structures_mesh": 0.0, "parting_Al1–C9_Å": 2.11, "bonded": "Al to 3 Al; C to 1 Al (×2); H to 1 Al; O to 1 Al (×2)"}, "after": {"eV_against_the_top_on_the_structures_mesh": -0.36, "parting_Al1–C9_Å": 3.18, "bonded": "Al to 3 Al; C to 1 Al (×2); O to 1 Al (×2)"}}, "at_the_top": {"bonds_to_the_slab_Å": {"Al1–Al(s)": [2.99, 3.02, 3.06], "C9–Al(s)": [2.39], "H10–Al(s)": [2.02], "O21–Al(s)": [1.88], "C24–Al(s)": [2.14], "O29–Al(s)": [1.91]}, "own_bonds_Å": {"Al1–C2": 1.98, "C2–C5": 1.54, "Al1–C9": 2.11, "C9–C12": 1.54, "C16–C20": 1.49, "Al1–O21": 1.96, "C20–O21": 1.4, "C20–C22": 1.37, "C22–C24": 1.48, "C24–C25": 1.52, "Al1–O29": 1.85, "C24–O29": 1.49}, "bader_charge_e": -1.88, "bader_charges_e": {"Al1": 2.3, "C2": -0.62, "C5": 0.03, "C9": -0.77, "C12": 0.02, "C16": 0.03, "C20": 0.37, "O21": -1.45, "C22": -0.11, "C24": -0.1, "C25": 0.03, "O29": -1.42}, "work_function_eV": {"clean": 3.88, "with_it": 3.61}, "largest_move_of_a_slab_atom_Å": 0.23, "wavenumbers_cm-1": "24i 51 75 82 87 99 118 142 150 161 168 177 191 209 213 228 243 259 273 297 313 337 364 382 414 440 475 518 523 549 572 607 645 696 759 831 853 871 906 919 935 947 964 968 993 1002 1008 1049 1140 1164 1167 1179 1207 1216 1277 1346 1351 1355 1363 1383 1403 1408 1415 1421 1426 1436 1439 1446 1457 1563 2733 2899 2899 2904 2910 2912 2914 2946 2956 2957 2961 2968 2976 2985 2995 3022 3053", "structure_Å": "Al1 0.00 0.00 2.48; C2 0.53 0.15 4.38; H3 -0.35 0.35 5.02; H4 0.95 -0.81 4.74; C5 1.57 1.27 4.60; H6 1.87 1.37 5.66; H7 1.19 2.26 4.28; H8 2.49 1.09 4.02; C9 -1.57 1.41 2.47; H10 -2.02 2.19 1.80; H11 -1.04 2.08 3.18; C12 -2.75 0.70 3.15; H13 -3.29 0.06 2.43; H14 -3.47 1.41 3.58; H15 -2.41 0.03 3.96; C16 3.38 -1.97 3.07; H17 4.18 -1.54 2.44; H18 3.67 -2.99 3.35; H19 3.32 -1.35 3.98; C20 2.06 -1.94 2.37; O21 1.73 -0.69 1.85; C22 1.13 -2.95 2.44; H23 1.47 -3.87 2.93; C24 -0.29 -2.93 2.06; C25 -1.17 -3.56 3.12; H26 -0.87 -4.60 3.31; H27 -1.12 -3.01 4.07; H28 -2.22 -3.57 2.78; O29 -0.79 -1.54 1.84; Al(s) -0.99 -1.26 -0.04; Al(s) -1.21 1.43 0.11; Al(s) 1.71 -0.48 -0.01; Al(s) -0.41 -3.87 0.14"}}, "notes": ["Whatever has over nine atoms other than H is in a wider cell than the rest. Each energy is taken against its own cell's clean slab.", "No barrier was sought between the gas and its adsorbed state."], "run_times": ["a search for a fragment's poses with the learned potential PET-MAD (173 atoms): 1,423 s on 16 vCPUs (AMD EPYC).", "a search for a step's saddles with the learned potential PET-MAD (173 atoms): 2,091 s on 16 vCPUs (AMD EPYC).", "rev-vdW-DF2 search for a saddle and its ends in our DFT code, with the learned potential PET-MAD choosing the steps (173 atoms): 1,718 s on 16 vCPUs (AMD EPYC).", "rev-vdW-DF2 relaxation of a slab in our DFT code (144 atoms): 128 s on 16 vCPUs (Intel Xeon).", "rev-vdW-DF2 single point on a slab in our DFT code, with a search for lower electronic states, 2 runs (144 atoms): 99 to 707 s each on 16 vCPUs (AMD EPYC, Intel Xeon).", "r²SCAN+rVV10 single point on a slab in our DFT code, with a search for lower electronic states, 2 runs (144 to 173 atoms): 380 to 626 s each on 16 vCPUs (Intel Xeon).", "optB88-vdW single point on a slab in our DFT code, with a search for lower electronic states, 2 runs (144 to 173 atoms): 102 to 434 s each on 16 vCPUs (AMD EPYC, Intel Xeon).", "RPBE single point on a slab in our DFT code, with a search for lower electronic states, 2 runs (144 to 173 atoms): 76 to 141 s each on 16 vCPUs (AMD EPYC, Intel Xeon).", "searches for saddles and their ends with a learned potential, and not DFT (173 atoms): 34 s on one shared H100.", "a run of our DFT code that needed more memory (173 atoms): 455 s on 16 vCPUs (Intel Xeon).", "rev-vdW-DF2 single point on a slab in our DFT code, with a search for lower electronic states (173 atoms): 312 s on 32 vCPUs (AMD EPYC).", "rev-vdW-DF2 force constants of an adsorbate by finite differences in our DFT code, 5 runs (173 atoms): 1,272 to 2,100 s each on 16 vCPUs (AMD EPYC, Intel Xeon)."]}